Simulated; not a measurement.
{"material": "amorphous InGaZnO₄", "defect": "interstitial Al", "method": "These results are calculated by density functional theory, in the hybrid HSE06 unless a key names another functional. The film is modelled by 6 periodic cells, with no surface, which were chosen from 8 for a low energy and a wide gap. First the learned potential PET-MAD-S 1.6 quenched them from the melt at about 60 K/ps, with springs to keep hot anions from pairing. r²SCAN then aged each by keeping whichever of over 100 local disturbances lowered it, and r²SCAN+rVV10 relaxed it to zero stress. Plain r²SCAN then relaxed its atoms once more. Each site is a random hollow of a cell. The film only relaxes about the defect, and isn't melted or annealed with it, so an impurity that was there during growth may be bonded otherwise. The search can move the defect by a bond or more, and to another place at each charge. Our plane-wave PAW DFT code relaxed each charge at fixed volume and spin, first in r²SCAN (500 eV) from distorted starts and from the neighbouring charges' structures, and then in HSE06 (450 eV) from the best of those, at the k-point (¼, ¼, ¼), with Γ too for the band edges. Spin–orbit coupling and zero-point motion are left out. Charged cells have Kumagai and Oba's correction, and vertical levels that of Gake et al., both in our own code, with the film's dielectric constants from perturbation theory in r²SCAN, at Γ in one to three of its cells.", "known_error": "In our tests, mostly on vacancies, H and main-group guests in oxides and nitrides, a site's thermodynamic level in HSE06 moved by 0.05 eV in VASP at the same structures (root mean square), by 0.2 in a cell four times as large, and by 0.2 with 60% more starts, which moved a mean of six sites by 0.1. Most hardly moved, and a few by 1 eV or more. Those starts moved HSE06's vertical levels by 0.4 eV, and formation energies in both HSE06 and r²SCAN by 0.2, apart from two sites in Si₃N₄. Where we compared them, HSE06's gaps of such cells lay from about 1.5 eV under measured ones (SiO₂ and AlN) to about 1 over (Nb₂O₅), so whether a level near an edge is in a real film's gap isn't settled.", "check_against_measurements": "In HSE06, eleven vertical levels in amorphous oxides were 0.9 eV from measured absorption, photoemission and detrapping energies (root mean square), which misses our bar of 0.6, though an absorption also has the attraction that these leave out. The error in a change was 1.2 eV, against 2.1 for predicting none. HSE06's thermodynamic levels in two silicate glasses failed against redox potentials in melts: under 80% of pairs were in order, and changes were worse than predicting none. A melt compensates each charge and these cells don't, and the errors follow the defect's charge, by about 1 eV for each unit.", "definitions": "A level is the Fermi level at which two relaxed charges are equal in energy, whatever barrier lies between them. A vertical level keeps the atoms of its first charge, and has no attraction between electron and hole. Each method's edges are its own highest filled and lowest empty levels of the same cell with nothing added. They can be tail states, and they and the film's own traps can lie on the miscoordinated atoms that a fast quench leaves. U is the level at which a charge gains an electron less that at which it loses one. It is given only at sites where every carrier is on or beside the defect, and the spin on the Al changes in both steps with no bond between anions made or broken, so its mean needn't be the difference of the mean levels. A carrier counts as spread if under about half of it lies in a sphere of 15 atoms' volume. So small a cell can't hold a shallow, hydrogen-like state. A state with no unpaired electron is spin-restricted. Each method has its own state of each charge, which is the lowest that it found, except that one with a spread carrier has to be 0.7 eV lower to count, and one with a carrier trapped elsewhere 0.5 eV. Charges that weren't tried can be lower, as the film itself can trap further carriers. A bond is any contact within 0.45 Å of the covalent radii's sum that no third atom bridges at over 80°. Formation energies have the Fermi level at the method's own valence edge, and exchange atoms with fcc Al. They leave out what the glass itself gained, where undoing the defect shows a gain. If the Al held all the change, its formal valence would be the charge. An atom's spin or share is that in its Voronoi cell.", "charges_tried": ["+3", "+2", "+1"], "site": "5 of 6", "place_angstrom": [3.76, 4.48, 0.5], "the_host_cells_atoms_by_number_of_bonds_in_r2scan": {"Ga": {"4": 8, "5": 6, "6": 1}, "In": {"5": 9, "6": 6}, "O": {"3": 26, "4": 33, "5": 1}, "Zn": {"4": 9, "5": 6}}, "structure_before_relaxing_made_from_the_r2scan_host": {"lattice_angstrom": [[10.6, -0.059, 0.395], [-0.066, 11.175, 0.141], [0.393, 0.138, 10.858]], "positions_angstrom": {"Ga1": [1.38, 1.58, 4.5], "Ga2": [7.53, 7.0, 7.79], "Ga3": [9.62, 3.79, 11.62], "Ga4": [6.83, 8.03, 1.94], "Ga5": [9.24, 5.79, 5.77], "Ga6": [1.79, 3.6, 10.09], "Ga7": [7.7, 9.01, 9.91], "Ga8": [8.9, 9.95, 2.84], "Ga9": [10.63, 9.94, 10.48], "Ga10": [6.16, 10.02, 4.34], "Ga11": [10.18, 0.3, 7.82], "Ga12": [4.55, 5.73, 8.02], "Ga13": [0.6, 0.94, 1.08], "Ga14": [3.79, 7.86, 2.95], "Ga15": [2.96, 10.73, 3.1], "In16": [4.74, 8.88, 8.29], "In17": [4.04, 1.18, 6.01], "In18": [5.61, 6.95, 5.17], "In19": [6.97, 5.19, 2.85], "In20": [2.23, 6.42, 6.03], "In21": [8.05, 1.34, 9.71], "In22": [6.56, 4.03, 5.97], "In23": [4.73, 2.64, 8.94], "In24": [10.04, 5.07, 8.82], "In25": [2.7, 0.05, 8.93], "In26": [8.59, 1.82, 3.44], "In27": [10.65, 8.45, 7.77], "In28": [0.81, 7.82, 3.64], "In29": [9.82, 7.12, 0.9], "In30": [0.23, 4.5, 3.02], "O31": [0.6, 2.84, 11.37], "O32": [8.21, 6.08, 9.19], "O33": [2.21, 4.14, 2.46], "O34": [0.51, 6.43, 2.05], "O35": [2.48, 11.25, 4.87], "O36": [0.88, 3.6, 8.49], "O37": [1.32, 8.24, 10.39], "O38": [10.33, 5.34, 10.89], "O39": [8.12, 6.76, 2.06], "O40": [5.58, 7.15, 3.04], "O41": [2.74, 2.77, 5.14], "O42": [0.54, 1.57, 6.31], "O43": [2.83, 6.67, 3.99], "O44": [5.39, 4.55, 9.18], "O45": [3.86, 10.44, 7.25], "O46": [8.47, 1.33, 7.61], "O47": [1.84, 1.09, 2.49], "O48": [6.68, 8.7, 5.5], "O49": [3.15, 2.37, 10.46], "O50": [8.86, 3.96, 2.55], "O51": [7.97, 11.05, 4.67], "O52": [1.2, -0.35, -0.07], "O53": [6.78, 8.56, 8.34], "O54": [3.13, 1.77, 7.86], "O55": [9.65, 8.81, 4.06], "O56": [5.58, 0.54, 4.77], "O57": [8.51, 3.34, 10.25], "O58": [6.19, 5.92, 7.02], "O59": [2.16, 9.14, 2.52], "O60": [5.65, 2.38, 6.96], "O61": [4.06, 10.01, 10.06], "O62": [4.07, 7.58, 6.56], "O63": [4.29, 9.35, 4.07], "O64": [10.51, 2.56, 4.36], "O65": [3.48, 7.29, 1.2], "O66": [7.12, 10.67, 10.28], "O67": [7.86, 2.65, 5.19], "O68": [10.95, 5.73, 5.14], "O69": [5.98, 4.92, 0.96], "O70": [9.68, 0.44, 2.34], "O71": [9.35, 9.18, 1.2], "O72": [4.34, 11.2, 1.99], "O73": [1.4, 8.38, 5.66], "O74": [4.21, 7.08, 9.25], "O75": [0.95, 6.62, 7.83], "O76": [9.0, 7.33, 6.73], "O77": [7.11, 1.85, 1.99], "O78": [5.32, 4.84, 4.45], "O79": [6.61, 8.07, 11.09], "O80": [1.01, 10.21, 8.31], "O81": [9.51, 10.02, 7.08], "O82": [9.87, 11.61, 9.85], "O83": [7.02, 9.69, 2.68], "O84": [9.47, 8.56, 9.65], "O85": [2.6, 5.19, 10.42], "O86": [4.55, 2.83, 2.53], "O87": [6.02, 1.85, 10.33], "O88": [9.13, 4.42, 7.02], "O89": [7.72, 5.6, 4.8], "O90": [3.25, 4.88, 7.04], "Zn91": [2.38, 8.95, 0.52], "Zn92": [7.26, 0.97, 6.08], "Zn93": [7.14, 4.77, 10.0], "Zn94": [3.66, 4.05, 3.83], "Zn95": [3.07, 9.4, 5.75], "Zn96": [8.57, 9.28, 5.63], "Zn97": [1.99, 3.18, 6.99], "Zn98": [5.28, 6.62, 10.97], "Zn99": [5.12, -0.26, 0.12], "Zn100": [5.55, 1.21, 2.92], "Zn101": [2.28, 5.76, 1.36], "Zn102": [5.82, 2.95, 1.01], "Zn103": [2.97, 2.49, 1.53], "Zn104": [9.54, 2.65, 6.36], "Zn105": [2.14, 6.77, 9.43], "Al106": [3.76, 4.48, 0.5]}}, "gap_in_hse06_ev": 2.5, "gap_in_r2scan_ev": 1.34, "levels": [{"charges": "+3/+2", "above_valence_edge_in_hse06_ev": null, "below_conduction_edge_in_hse06_ev": null, "notes_on_hse06": ["Here there is no value, as a carrier is spread over the cell at charge +2."]}, {"charges": "+2/+1", "above_valence_edge_in_hse06_ev": null, "below_conduction_edge_in_hse06_ev": null, "notes_on_hse06": ["Here there is no value, as a carrier is spread over the cell at charge +2."]}, {"charges": "+3/+1", "above_valence_edge_in_hse06_ev": 2.75, "below_conduction_edge_in_hse06_ev": -0.24, "notes_on_hse06": ["Here it lies above the conduction edge, so charge +1 is at best metastable.", "Here a carrier lies mainly on the film's atoms beyond the defect's first neighbours at charge +1, in a trap that the film has anyway or that the defect made."]}], "states_in_hse06": [{"charge": "+3", "unpaired_electrons": 0, "lowest_of_the_charges_tried_at_fermi_levels": "throughout the gap", "formation_energy_in_r2scan_ev": -8.06, "correction_included_in_hse06_ev": 1.35, "bonds_of_the_added_Al": "O at 1.82, O at 1.83, O at 1.86, O at 1.92, O at 1.93 Å", "unpaired_electrons_tried_in_either_method": [0], "starts": {"HSE06": 1, "r²SCAN": 12}, "largest_force_ev_per_angstrom": 0.012, "relaxed_positions_of_atoms_that_moved_over_0.15_angstrom": {"Ga4": [6.71, 7.9, 2.04], "Ga8": [8.75, 10.04, 2.69], "Ga10": [6.02, 10.3, 4.21], "Ga12": [4.56, 5.67, 7.84], "Ga14": [3.66, 7.73, 3.01], "Ga15": [2.98, 10.58, 3.24], "In17": [3.96, 1.09, 5.9], "In18": [5.4, 7.35, 5.18], "In19": [7.14, 4.95, 3.01], "In22": [6.54, 4.05, 6.12], "In23": [4.85, 2.43, 8.75], "In25": [2.71, -0.09, 8.78], "In26": [8.62, 2.0, 3.56], "In28": [0.45, 8.01, 3.68], "In30": [0.44, 4.54, 3.0], "O33": [2.43, 4.54, 2.27], "O34": [0.27, 6.55, 2.17], "O35": [2.3, 11.16, 4.91], "O37": [1.46, 8.04, 10.63], "O39": [7.93, 6.55, 1.88], "O40": [5.55, 6.98, 3.14], "O43": [3.25, 6.41, 4.28], "O44": [5.71, 4.25, 8.35], "O46": [8.55, 1.43, 7.71], "O47": [1.76, 0.96, 2.47], "O48": [6.46, 9.08, 5.56], "O49": [3.38, 2.77, 10.49], "O50": [9.17, 4.01, 2.57], "O51": [7.62, 11.35, 4.68], "O55": [9.38, 9.07, 4.1], "O56": [4.93, 0.6, 4.07], "O57": [8.24, 3.27, 10.6], "O58": [6.08, 6.17, 6.8], "O59": [2.04, 8.97, 2.73], "O60": [5.66, 2.02, 6.76], "O61": [4.08, 9.91, 9.87], "O62": [3.87, 7.73, 6.61], "O66": [7.34, 10.61, 10.48], "O67": [7.98, 2.78, 5.36], "O69": [5.13, 4.76, 0.37], "O70": [9.4, 0.59, 2.21], "O72": [3.81, 10.71, 1.56], "O73": [1.23, 8.34, 5.61], "O74": [4.26, 6.95, 9.12], "O77": [6.96, 2.83, 2.51], "O78": [5.4, 4.16, 4.34], "O85": [2.69, 5.17, 10.56], "O86": [4.3, 2.77, 1.87], "O87": [6.02, 1.63, 10.22], "Zn91": [2.41, 9.19, 0.64], "Zn92": [7.33, 1.09, 6.24], "Zn93": [6.96, 4.72, 9.86], "Zn94": [3.5, 4.43, 3.99], "Zn95": [2.87, 9.39, 5.8], "Zn96": [8.35, 9.52, 5.68], "Zn98": [5.19, 6.81, 10.88], "Zn99": [5.22, -0.65, 0.06], "Zn100": [5.34, 2.36, 3.5], "Zn101": [1.88, 6.36, 1.14], "Zn102": [6.02, 2.72, 0.84], "Zn103": [3.27, 1.33, 1.15], "Zn104": [9.64, 2.75, 6.46], "Zn105": [2.26, 6.84, 9.35], "Al106": [3.5, 4.04, 0.84]}}, {"charge": "+2", "unpaired_electrons": 1, "carriers": "some spread over the cell", "bonds_of_the_added_Al": "O at 1.82, O at 1.83, O at 1.86, O at 1.92, O at 1.94 Å", "atoms_with_most_spin": [{"atom": "In22", "spin": 0.03, "from_the_added_atom_angstrom": 6.1, "bonds": "O at 2.07, O at 2.13, O at 2.27, O at 2.29, O at 2.31, O at 2.40 Å"}], "other_minima": [{"uncorrected_energy_over_this_in_hse06_ev": 0.2, "unpaired_electrons": 1}, {"uncorrected_energy_over_this_in_hse06_ev": 1.17, "unpaired_electrons": 1, "carriers": "some trapped elsewhere in the film"}], "unpaired_electrons_tried_in_either_method": [1], "starts": {"HSE06": 4, "r²SCAN": 27}, "largest_force_ev_per_angstrom": 0.017, "relaxed_positions_of_atoms_that_moved_over_0.15_angstrom": {"Ga4": [6.71, 7.9, 2.03], "Ga8": [8.75, 10.04, 2.68], "Ga10": [6.02, 10.3, 4.21], "Ga12": [4.56, 5.65, 7.85], "Ga14": [3.66, 7.73, 3.01], "Ga15": [2.98, 10.58, 3.24], "In17": [3.96, 1.1, 5.9], "In18": [5.41, 7.34, 5.18], "In19": [7.13, 4.95, 3.0], "In23": [4.85, 2.42, 8.75], "In25": [2.71, -0.09, 8.78], "In26": [8.62, 1.99, 3.56], "In28": [0.45, 8.01, 3.67], "In30": [0.44, 4.54, 3.0], "O33": [2.43, 4.55, 2.26], "O34": [0.28, 6.55, 2.16], "O35": [2.29, 11.16, 4.91], "O37": [1.45, 8.05, 10.62], "O39": [7.93, 6.55, 1.88], "O40": [5.54, 6.99, 3.13], "O43": [3.24, 6.41, 4.27], "O44": [5.71, 4.24, 8.36], "O46": [8.56, 1.43, 7.72], "O47": [1.76, 0.96, 2.47], "O48": [6.46, 9.07, 5.56], "O49": [3.38, 2.77, 10.49], "O50": [9.16, 4.02, 2.57], "O51": [7.62, 11.34, 4.69], "O55": [9.38, 9.07, 4.09], "O56": [4.92, 0.6, 4.06], "O57": [8.24, 3.26, 10.6], "O58": [6.08, 6.17, 6.81], "O59": [2.03, 8.98, 2.73], "O60": [5.66, 2.01, 6.76], "O61": [4.09, 9.91, 9.87], "O62": [3.86, 7.73, 6.6], "O66": [7.35, 10.61, 10.49], "O67": [7.98, 2.78, 5.36], "O69": [5.13, 4.76, 0.38], "O70": [9.4, 0.58, 2.21], "O72": [3.81, 10.71, 1.55], "O73": [1.23, 8.35, 5.61], "O74": [4.26, 6.96, 9.12], "O77": [6.96, 2.81, 2.51], "O78": [5.4, 4.17, 4.32], "O85": [2.69, 5.18, 10.55], "O86": [4.3, 2.76, 1.86], "O87": [6.01, 1.61, 10.23], "Zn91": [2.42, 9.19, 0.64], "Zn92": [7.33, 1.08, 6.25], "Zn93": [6.96, 4.71, 9.86], "Zn94": [3.49, 4.43, 3.98], "Zn95": [2.88, 9.39, 5.8], "Zn96": [8.35, 9.52, 5.68], "Zn98": [5.19, 6.81, 10.87], "Zn99": [5.22, -0.62, 0.04], "Zn100": [5.33, 2.36, 3.5], "Zn101": [1.88, 6.35, 1.13], "Zn102": [6.02, 2.71, 0.84], "Zn103": [3.26, 1.33, 1.13], "Zn104": [9.64, 2.75, 6.46], "Zn105": [2.26, 6.85, 9.35], "Al106": [3.5, 4.04, 0.83]}}, {"charge": "+1", "unpaired_electrons": 0, "carriers": "some trapped elsewhere in the film", "correction_included_in_hse06_ev": 0.44, "bonds_of_the_added_Al": "O at 1.72, O at 1.72, O at 1.76, O at 1.76 Å", "shortest_new_or_shortened_unbridged_contacts_between_the_films_cations": ["In19–Zn102 at 2.53 Å"], "trapped_pairs": [{"what": "a pair of electrons", "mainly_on": [{"atom": "In19", "share": 0.28, "from_the_added_atom_angstrom": 5.0, "bonds": "O at 2.06, O at 2.16, O at 2.29, Zn at 2.53 Å"}, {"atom": "Zn102", "share": 0.16, "from_the_added_atom_angstrom": 3.9, "bonds": "O at 1.91, O at 2.04, O at 2.09, Zn at 2.52, In at 2.53 Å"}]}], "unpaired_electrons_tried_in_either_method": [0, 2], "starts": {"HSE06": 2, "r²SCAN": 50}, "largest_force_ev_per_angstrom": 0.013, "relaxed_positions_of_atoms_that_moved_over_0.15_angstrom": {"Ga2": [7.48, 6.85, 8.05], "Ga3": [10.03, 3.91, 11.66], "Ga4": [6.78, 8.15, 2.04], "Ga5": [9.1, 5.9, 5.79], "Ga6": [1.99, 3.4, 10.03], "Ga7": [7.84, 9.6, 9.31], "Ga8": [8.96, 9.96, 3.0], "Ga10": [6.15, 10.07, 4.54], "Ga11": [10.1, 0.37, 8.0], "Ga12": [4.24, 5.26, 6.84], "In16": [4.66, 8.57, 7.99], "In17": [4.12, 1.01, 5.95], "In18": [5.86, 6.86, 5.16], "In19": [7.25, 5.12, 2.65], "In20": [1.84, 6.52, 5.92], "In21": [8.1, 1.55, 10.01], "In22": [6.78, 3.94, 6.1], "In23": [4.93, 2.34, 8.89], "In24": [10.05, 4.87, 8.83], "In25": [2.71, -0.2, 8.78], "In26": [8.65, 1.95, 3.37], "In27": [10.47, 8.44, 7.94], "In28": [0.7, 7.96, 3.51], "In30": [0.44, 4.54, 3.14], "O31": [0.85, 2.77, 11.39], "O32": [8.29, 5.92, 9.32], "O33": [2.38, 4.22, 2.54], "O35": [2.4, 11.14, 4.79], "O36": [0.97, 3.46, 8.55], "O38": [10.62, 5.45, 10.84], "O39": [8.04, 6.87, 1.91], "O41": [2.86, 2.5, 5.13], "O43": [2.56, 6.87, 3.93], "O44": [4.47, 4.32, 8.4], "O45": [3.79, 10.2, 7.1], "O46": [8.65, 1.61, 7.81], "O48": [6.45, 8.73, 5.77], "O49": [3.46, 2.4, 10.46], "O50": [9.22, 3.95, 2.57], "O51": [7.84, 11.0, 5.07], "O53": [6.61, 8.35, 8.62], "O54": [3.26, 1.55, 7.85], "O55": [9.53, 8.83, 4.3], "O56": [5.4, 0.53, 4.45], "O57": [8.93, 3.46, 10.3], "O58": [6.32, 5.78, 7.1], "O59": [1.98, 9.3, 2.46], "O60": [5.84, 2.13, 6.95], "O61": [3.98, 9.74, 9.88], "O62": [4.04, 7.14, 6.44], "O64": [10.63, 2.6, 4.45], "O66": [6.81, 11.06, 9.76], "O68": [10.74, 5.88, 5.06], "O69": [5.24, 5.38, -0.07], "O70": [9.84, 0.43, 2.63], "O71": [9.58, 9.21, 1.44], "O72": [4.31, 11.09, 1.76], "O73": [1.14, 8.47, 5.77], "O74": [3.94, 7.01, 9.2], "O75": [0.75, 6.6, 7.85], "O76": [8.83, 7.38, 6.86], "O77": [7.31, 1.65, 1.78], "O78": [5.01, 4.73, 5.18], "O79": [6.53, 8.8, 11.3], "O80": [0.82, 10.27, 8.27], "O81": [8.93, 10.02, 7.67], "O82": [9.68, 11.49, 10.05], "O83": [7.09, 9.72, 2.93], "O84": [9.35, 8.62, 9.84], "O86": [4.68, 2.76, 2.56], "O87": [6.39, 2.78, 10.25], "O90": [2.52, 4.74, 6.51], "Zn92": [7.44, 1.01, 6.36], "Zn93": [7.24, 4.63, 10.18], "Zn94": [3.77, 3.82, 3.96], "Zn95": [2.81, 9.41, 5.59], "Zn96": [8.43, 9.27, 5.88], "Zn97": [1.94, 2.91, 6.96], "Zn98": [5.33, 7.44, 10.83], "Zn99": [5.13, -0.85, 0.05], "Zn100": [5.65, 1.0, 2.58], "Zn101": [2.32, 5.86, 1.47], "Zn102": [6.1, 3.25, 1.39], "Zn105": [1.9, 6.73, 9.43], "Al106": [3.88, 5.23, -1.1]}}]}